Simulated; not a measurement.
{"formula": "BaGeSe3", "space_group": "C2/m", "property": "orbital make-up of the electronic states", "method": {"name": "r²SCAN+rVV10, with Löwdin's projections of the states", "program": "our DFT code", "known_error": "In our tests on 61 crystals, our DFT code and VASP agreed within 0.05 eV on a centre and 1 point on a share nine times in ten, but another choice of orbitals often changes a share by 10 to 60% of itself, and typically moves a centre by 0.1 eV, or by 0.3 for an early metal's d and 0.7 for a metal's p."}, "notes": ["Our DFT code projects the states on free atoms' orbitals, made orthogonal by Löwdin's method, and our own script averages over energy, so counts and shares are approximate.", "A shell's centre is the mean energy of the middle 80% of its filled states, over all its element's atoms, and its marks are the means around their 10% and 90% points. Its count includes its share of the bonds, so a formally empty shell has one too.", "Energies are from the valence-band top, and states are counted down to −17 eV. A shell may have gaps between its marks, so its centre is a mean and needn't be a level. Weight in a distant band can pull a mark far out, and the centre too.", "The shares of the highest filled and the lowest empty state are means over any states that are degenerate with them. Those within 0.3 eV can differ, since a flatter band nearby can outweigh that state.", "The rest of the states lies in shells that aren't named, such as most elements' outer s, or in no orbital, as between the atoms. Most metals' empty p shells aren't projected on, so their neighbours' counts and shares take in part of that weight.", "The empty d shell of Ba is projected on for the shares, and not for the counts.", "The d shell of Ba is wide enough to take in part of the neighbours' states, so its weight in the filled states can be too high.", "These states are calculated without spin–orbit coupling, which would split Ba 5p and Se 4p.", "The remaining notes are on the crystal's structure and ground state.", "The gap in r²SCAN+rVV10 is typically 20 to 30% too narrow, by our tests."], "values": {"filled_shells": {"Ba 5p": {"electrons_per_atom": 6.0, "centre_eV": -12.7, "lower_mark_eV": -13.2, "upper_mark_eV": -12.0}, "Ge 4s": {"electrons_per_atom": 1.3, "centre_eV": -9.56, "lower_mark_eV": -14.4, "upper_mark_eV": -6.7}, "Ge 4p": {"electrons_per_atom": 2.3, "centre_eV": null, "lower_mark_eV": null, "upper_mark_eV": -2.4}, "Se 4p": {"electrons_per_atom": 4.8, "centre_eV": -1.92, "lower_mark_eV": -5.0, "upper_mark_eV": -0.5}}, "shares_within_0.3_eV_of_the_valence_band_top_percent": {"Se 4p": 94, "Ba 5d": 3, "Ge 4p": 1, "the rest": 2}, "shares_within_0.3_eV_of_the_conduction_band_bottom_percent": {"Se 4p": 46, "Ge 4s": 28, "Ba 5d": 12, "Ge 4p": 7, "the rest": 7}, "shares_of_the_highest_filled_state_percent": {"Se 4p": 95, "Ba 5d": 2, "Ge 4p": 2, "the rest": 2}, "shares_of_the_lowest_empty_state_percent": {"Se 4p": 47, "Ge 4s": 32, "Ba 5d": 14, "Ge 4p": 3, "the rest": 5}}, "structure": {"cell": {"a": 11.574, "b": 9.648, "c": 5.242, "beta": 92.15}, "sites": [["Ba", "4i", 0.1864, 0, 0.7568], ["Ge", "4g", 0, 0.3323, 0], ["Se", "4i", 0.391, 0, 0.2316], ["Se", "8j", 0.1299, 0.2063, 0.2481]], "relaxed_in": "r²SCAN+rVV10", "starting_structure": "a calculated one from the Alexandria database"}, "ground_state": {"method": "r²SCAN+rVV10", "program": "our DFT code", "energy_above_hull_meV_per_atom": 46, "magnetic_order": "none"}, "notes_on_the_results": {"notes": ["Part of Ge 4p lies far down, among the s bands, which pull its lower mark down to −12.9 eV, and can pull its centre too, which comes out at −5.60 eV, so neither is given as a value.", "The highest energy at which Ba 5p holds most of the states is −12.47 eV, with no empty range between that and the next filled states.", "The remaining notes are on the crystal's structure and ground state.", "The crystal lies 46 meV per atom above another structure of this formula, one built by analogy with a form of BaGeS₃, in space group P2_1/c."]}, "run_times": {"this_property": ["Our DFT code, r²SCAN+rVV10 single point with density of states, 2 runs (10 atoms, 80 k-points, 704-point k-mesh for the density of states): 28 to 43 s each on 16 vCPUs.", "Of these, the runs added for the analysis of the shells (methods run: r²SCAN+rVV10) used 7.5 vCPU-minutes.", "Of these, the runs added for the analysis of the band edges (methods run: r²SCAN+rVV10) used 11 vCPU-minutes.", "A calculation may also rest on runs that weren't added for it."]}}